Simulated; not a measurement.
{"formula": "MoPd5Au4", "space_group": "P4/mmm", "property": "orbital make-up of the electronic states", "method": {"name": "r²SCAN, with Löwdin's projections of the states", "program": "our DFT code", "known_error": "In our tests on 61 crystals, our DFT code and VASP agreed within 0.05 eV on a centre and 1 point on a share nine times in ten, but another choice of orbitals often changes a share by 10 to 60% of itself, and typically moves a centre by 0.1 eV, or by 0.3 for an early metal's d and 0.7 for a metal's p."}, "notes": ["Our DFT code projects the states on free atoms' orbitals, made orthogonal by Löwdin's method, and our own script averages over energy, so counts and shares are approximate.", "A shell's centre is the mean energy of the middle 80% of its filled states, over all its element's atoms, and its marks are the means around their 10% and 90% points. Its count includes its share of the bonds, so a formally empty shell has one too.", "Energies are from the Fermi level, and states are counted down to −12 eV, or −17 for Mo 4d. A shell may have gaps between its marks, so its centre is a mean and needn't be a level. Weight in a distant band can pull a mark far out, and the centre too.", "Densities of states are of both spins, and are converged to about 5%, except beside narrow peaks and in dips. Those at the Fermi level are averaged over about 0.1 eV, so beside a steep edge they take in its tail.", "The rest of the states lies in shells that aren't named, such as most elements' outer s, or in no orbital, as between the atoms. Most metals' empty p shells aren't projected on, so their neighbours' counts and shares take in part of that weight.", "These states are calculated without spin–orbit coupling, which would split Au 5d."], "values": {"filled_shells": {"Mo 4d": {"electrons_per_atom": 5.1, "centre_eV": -2.68, "lower_mark_eV": -5.1, "upper_mark_eV": -0.4}, "Pd 4d": {"electrons_per_atom": 9.3, "centre_eV": -2.56, "lower_mark_eV": -5.1, "upper_mark_eV": -0.7}, "Au 5d": {"electrons_per_atom": 9.7, "centre_eV": -4.14, "lower_mark_eV": -5.9, "upper_mark_eV": -1.6}}, "states_at_the_fermi_level_per_eV_per_atom": 0.53, "mean_states_per_eV_per_atom_in_ranges_from_the_fermi_level": {"−1.5 to 0 eV": 1.34, "−0.3 to 0 eV": 0.62, "0 to 0.3 eV": 0.52, "0 to 1.5 eV": 0.43}, "shares_at_the_fermi_level_percent": {"Pd 4d": 48, "Mo 4d": 22, "Au 5d": 10, "the rest": 20}, "states_at_the_fermi_level_per_eV_per_atom_of_its_element": {"Mo 4d": 1.16, "Pd 4d": 0.5, "Au 5d": 0.13}}, "structure": {"cell": {"a": 2.81, "c": 20.149}, "sites": [["Mo", "1a", 0, 0, 0], ["Pd", "1d", 0.5, 0.5, 0.5], ["Pd", "2h", 0.5, 0.5, 0.0929], ["Pd", "2h", 0.5, 0.5, 0.2981], ["Au", "2g", 0, 0, 0.1975], ["Au", "2g", 0, 0, 0.3991]], "relaxed_in": "r²SCAN", "starting_structure": "a calculated one from the Alexandria database"}, "ground_state": {"method": "r²SCAN", "program": "our DFT code", "energy_above_hull_meV_per_atom": 11, "magnetic_order": "none"}, "notes_on_the_results": {"notes": ["Within 1.5 eV of the Fermi level the density of states, per eV and atom and averaged over about 0.1 eV, is highest (1.81) at −1.10 eV. Within 1.5 eV of the Fermi level it is lowest (0.35) at +1.10 eV."]}, "run_times": {"this_property": ["Our DFT code, r²SCAN single point with density of states (10 atoms, 507 k-points, 2,116-point k-mesh for the density of states): 22 s on 16 vCPUs (AMD EPYC)."]}}